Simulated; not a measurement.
{"formula": "C8H17Cl4N3O4Sn", "space_group": "Ima2", "property": "orbital make-up of the electronic states", "method": {"name": "r²SCAN+rVV10, with Löwdin's projections of the states", "program": "our DFT code", "known_error": "In our tests on 61 crystals, our DFT code and VASP agreed within 0.05 eV on a centre and 1 point on a share nine times in ten, but another choice of orbitals often changes a share by 10 to 60% of itself, and typically moves a centre by 0.1 eV, or by 0.3 for an early metal's d and 0.7 for a metal's p."}, "notes": ["Our DFT code projects the states on free atoms' orbitals, made orthogonal by Löwdin's method, and our own script averages over energy, so counts and shares are approximate.", "A shell's centre is the mean energy of the middle 80% of its filled states, over all its element's atoms, and its marks are the means around their 10% and 90% points. Its count includes its share of the bonds, so a formally empty shell has one too.", "What a shell has below the lowest energy that is counted, as in the 2s bands of N, O and F, is left out, so its count can be short.", "Energies are from the valence-band top, and states are counted down to −12 eV, or −17 for Sn 5s. A shell may have gaps between its marks, so its centre is a mean and needn't be a level. Weight in a distant band can pull a mark far out, and the centre too.", "The shares of the highest filled and the lowest empty state are means over any states that are degenerate with them. Those within 0.3 eV can differ, since a flatter band nearby can outweigh that state.", "The rest of the states lies in shells that aren't named, such as most elements' outer s, or in no orbital, as between the atoms.", "These states are calculated without spin–orbit coupling, which would split Sn 5p.", "The remaining notes are on the crystal's structure and ground state.", "In a crystal of molecules, the gap in r²SCAN+rVV10 was typically 35 to 45% narrower than by G₀W₀ in our tests."], "structure": {"cell": {"a": 13.884, "b": 9.837, "c": 11.836}, "sites": [["N", "4b", 0.25, 0.0985, 0], ["N", "8c", 0.0731, 0.6025, 0.0566], ["H", "4b", 0.25, 0.2013, 0.0178], ["H", "8c", 0.0454, 0.1421, 0.4526], ["H", "8c", 0.0456, 0.1424, 0.6605], ["H", "8c", 0.0598, 0.5949, 0.2347], ["H", "8c", 0.0604, 0.5945, 0.8795], ["H", "8c", 0.0948, 0.703, 0.057], ["H", "8c", 0.1051, 0.137, 0.9593], ["H", "8c", 0.1358, 0.5429, 0.0573], ["H", "8c", 0.1713, 0.0628, 0.8486], ["Sn", "4b", 0.25, 0.513, 0.6659], ["C", "8c", 0.016, 0.5734, 0.1604], ["C", "8c", 0.016, 0.5732, 0.953], ["C", "8c", 0.1192, 0.5748, 0.4758], ["C", "8c", 0.1606, 0.0618, 0.94], ["O", "8c", 0.0588, 0.6315, 0.4175], ["O", "8c", 0.1487, 0.6253, 0.5715], ["Cl", "4b", 0.25, 0.0878, 0.5768], ["Cl", "4b", 0.25, 0.6855, 0.8066], ["Cl", "8c", 0.1221, 0.1268, 0.2347]], "relaxed_in": "r²SCAN+rVV10", "starting_structure": "a measured one from the Crystallography Open Database"}, "values": {"filled_shells": {"N 2p": {"electrons_per_atom": 3.6, "centre_eV": -6.35, "lower_mark_eV": -9.7, "upper_mark_eV": -2.1}, "H 1s": {"electrons_per_atom": 0.6, "centre_eV": -5.35, "lower_mark_eV": -9.7, "upper_mark_eV": -2.8}, "Sn 5s": {"electrons_per_atom": 0.9, "centre_eV": -7.81, "lower_mark_eV": -14.4, "upper_mark_eV": -4.6}, "Sn 5p": {"electrons_per_atom": 1.1, "centre_eV": -3.82, "lower_mark_eV": -7.8, "upper_mark_eV": -2.1}, "C 2p": {"electrons_per_atom": 2.6, "centre_eV": -5.1, "lower_mark_eV": -8.6, "upper_mark_eV": -2.5}, "O 2p": {"electrons_per_atom": 4.7, "centre_eV": -3.01, "lower_mark_eV": -7.3, "upper_mark_eV": -0.3}, "Cl 3p": {"electrons_per_atom": 5.5, "centre_eV": -1.19, "lower_mark_eV": -3.2, "upper_mark_eV": -0.2}}, "shares_within_0.3_eV_of_the_valence_band_top_percent": {"Cl 3p": 52, "O 2p": 35, "C 2p": 5, "N 2p": 4, "H 1s": 1, "the rest": 2}, "shares_within_0.3_eV_of_the_conduction_band_bottom_percent": {"Sn 5s": 44, "Cl 3p": 31, "O 2p": 7, "N 2p": 4, "Sn 5p": 2, "H 1s": 1, "C 2p": 1, "the rest": 10}, "shares_of_the_highest_filled_state_percent": {"O 2p": 59, "Cl 3p": 20, "C 2p": 8, "N 2p": 8, "H 1s": 2, "the rest": 3}, "shares_of_the_lowest_empty_state_percent": {"Sn 5s": 43, "Cl 3p": 29, "O 2p": 7, "N 2p": 4, "H 1s": 2, "C 2p": 1, "Sn 5p": 1, "the rest": 12}}, "ground_state": {"method": "r²SCAN+rVV10", "program": "our DFT code", "energy_above_hull_meV_per_atom": 160, "magnetic_order": "none"}, "run_times": {"this_property": ["Our DFT code, r²SCAN+rVV10 single point with density of states (74 atoms, 3×3×3 k-mesh, 7×7×7 k-mesh for the density of states): 3.8 min on 16 vCPUs (AMD EPYC)."]}}